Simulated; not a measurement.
{"formula": "VMo2Cr", "space_group": "P4/mmm", "property": "optical response and colour of a metal", "method": {"name": "r²SCAN", "program": "dft", "known_error": "In our tests on 21 metals, its reflectance near 633 nm missed the measured one by 4 percentage points in the median, but by 19 to 28 in copper, TiN and AuAl₂, and in an earlier test by 38 in VN."}, "notes": ["The spectrum is that of independent particles, without local fields or spin–orbit coupling. The free electrons' damping isn't calculated, but taken as 0.1 eV. The transitions between bands are smeared by 0.1 eV, and their lifetimes, which would smooth peaks and dips, are left out.", "A reflectance is a flat surface's at normal incidence, and the colour is that of its mirror reflection in daylight. They and ε are means over polarisations. The film is free-standing and has that mean ε, and the sunlight is AM1.5G. The sphere is far smaller than the wavelength, and a value for a range is a mean over photon energy. The dip is the lowest clear local minimum from 390 to 750 nm, and its place is only rough.", "The lowest plasmon is taken as the first energy at which ε₁ rises through zero with an ε₂ under 2, or under 5 if that zero is sharp. The strongest peak of energy loss can lie far higher. Over 8 eV ε₁ often grazes zero, so the plasmon can be many eV wide, and another zero could have counted. Its energy hasn't been tested against measurement.", "The remaining notes are on the crystal's structure and ground state.", "r²SCAN puts the magnetic metals Cr, Fe and Co too low in energy beside many of their compounds, so one that has been made can seem unstable, most of all where that element is among its competing phases."], "structure": {"cell": {"a": 4.284, "c": 3.03}, "sites": [["V", "1a", 0, 0, 0], ["Mo", "2e", 0, 0.5, 0.5], ["Cr", "1c", 0.5, 0.5, 0]], "relaxed_in": "r²SCAN", "starting_structure": "a calculated one from the Alexandria database"}, "values": {"unscreened_plasma_energy_of_free_electrons_eV": 6.83, "polarisation_of_plasmon_and_onset": "none, as they are those of the mean ε", "lowest_plasmon_eV": 11.16, "interband_onset_eV": null, "reflectance_percent": {"450 nm": 58, "550 nm": 63, "633 nm": 63, "650 nm": 62}, "permittivity_at_633_nm": {"ε1": 0.29, "ε2": 36}, "dip_in_reflectance": {"wavelength_nm": 420, "reflectance_percent": 57}, "interband_ε2": {"0.5 eV": 52, "0.75 eV": 37, "1 eV": 44, "1.25 eV": 41, "1.5 eV": 34, "2 eV": 36, "3 eV": 25, "5 eV": 16}, "colour_CIELAB": {"L*": 83, "a*": -1, "b*": 4, "C*": 4}, "sunlight_absorbed_by_an_opaque_piece_percent": 34, "daylight_through_a_10_nm_film_percent": 12, "width_of_hyperbolic_range_eV": 0.0, "absorption_of_a_small_sphere_in_water_um2_per_um3": {"400 to 700 nm": 9.1, "700 to 1350 nm": 3.6}, "mean_interband_ε2_from_800_to_2500_nm": 40}, "ground_state": {"method": "r²SCAN", "program": "dft", "energy_above_hull_meV_per_atom": 107, "magnetic_order": "none"}, "notes_on_the_results": {"notes": ["The mean ε₁ first rises through zero at 1.71 eV, but with an ε₂ of 34 that is too damped to count as a plasmon. The lowest zero that is sharp, or has little loss, is the plasmon at 11.16 eV.", "Up to 8 eV, the mean ε₂ of the transitions between bands has a local peak of 4.6 at 7.4 eV. It is already over 1 at 0.3 eV, the lowest energy that is looked at, so no onset is given. A clear window, in which it stays under 1 just above the plasmon, is looked for only where the plasmon lies under 5 eV.", "The absorption of a small sphere of it in water has no strong, clear peak between 0.5 and 5 eV, but rises to 23 μm² per μm³ by 5 eV. The sphere's plasmon needs ε₁ near −3.5 and a small ε₂.", "From 3.08 eV to 3.28 eV, ε₁ is negative for one polarisation and positive for another, and that is the widest of several such stretches. But to count as hyperbolic it has to be larger in size than ε₂ in both, and no such range is 0.05 eV wide. Within that stretch it comes nearest at 3.20 eV, where ε is −1.5 + 26i across c and 0.30 + 25i along c."]}, "run_times": {"this_property": ["r²SCAN single point with independent-particle optics (4 atoms, 980 k-points, 490-point k-mesh for the optics, 69 bands, k·p interpolation between the k-points): 43 s on 4 vCPUs (AMD EPYC)."]}}